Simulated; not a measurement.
{"formula": "Zr5N2", "space_group": "C2/c", "property": "surface energy and work function", "of": {"face": "(2 0 -1)", "termination": "half a plane of N, with 2 Zr at 1.20 Å beneath it as cut"}, "method": {"name": "r²SCAN on a slab", "program": "dft", "known_error": "In our r²SCAN tests, work functions were 0.2 eV too low on average and up to 0.7 (37 faces of 16 crystals), and five elements' mean surface energies within 21% of measurement; compounds' are untested."}, "notes": ["The surface stress is rough: in our test on one face of a metal, it went from 0.8 to 1.9 N/m with the mesh and the thickness.", "The cut leaves half of one plane on each side, and a face that ends in a whole plane can have very different values.", "The cut breaks 32.5 Zr–Zr (3.12 to 3.52 Å) and 13.0 Zr–N (2.25 to 2.31 Å) bonds per nm², for the two new faces together.", "The slab is bare and stoichiometric. A learned potential (PET-OMat) chose its cut and starting positions, from which r²SCAN relaxed it. A reconstruction may have been missed, and no other thickness was tried."], "structure": {"cell": {"a": 14.502, "b": 5.528, "c": 6.243, "beta": 104.08}, "sites": [["Zr", "4e", 0, 0.0798, 0.25], ["Zr", "8f", 0.1029, 0.436, 0.9762], ["Zr", "8f", 0.2045, 0.0678, 0.6354], ["N", "8f", 0.1499, 0.2454, 0.3029]], "relaxed_in": "r²SCAN", "starting_structure": "a calculated one from the Alexandria database", "slab": {"atoms": 56, "thickness_A": 10.5, "surface_cell": {"a": 8.78, "b": 11.06, "gamma": 108.3}}}, "values": {"surface_energy_J_per_m2": 2.19, "work_function_eV": 4.23, "tensile_surface_stress_averaged_over_directions_N_per_m": 1.1, "outer_atoms_move_out_from_slab_middle_A": {"N": -0.38}}, "ground_state": {"method": "r²SCAN", "program": "dft", "energy_above_hull_meV_per_atom": 17, "magnetic_order": "none"}, "notes_on_the_results": {"notes": ["Another cut of this face gives 2.24 J/m², as the mean of its two sides."]}, "run_times": {"this_property": ["The learned potential PET-OMat, first guess at the structure, which DFT may not use (14 atoms): 13 s on 4 vCPUs (AMD EPYC).", "The learned potential PET-OMat, screening and relaxations of candidate slabs, 4 runs (at most 112 atoms): from 39 s (1 face) to 3.6 min (19 faces) on 16 vCPUs, summing to 6.1 min.", "r²SCAN relaxation in a fixed cell (28 atoms, 42 k-points, cell with vacuum, 6 steps): 2.0 min on 4 vCPUs (Intel Xeon 6975P-C).", "r²SCAN single point, 2 runs: 63 s (14 atoms, 900 k-points) and 69 s (28 atoms, 90 k-points, cell with vacuum) on 4 vCPUs.", "r²SCAN relaxation in a fixed cell, 3 runs (cell with vacuum): from 50 s (28 atoms, 35 k-points, 7 steps) to 2.1 min (56 atoms, 20 k-points, 6 steps) on 16 vCPUs (AMD EPYC), summing to 4.2 min.", "r²SCAN single point, 2 runs: 1.7 min (14 atoms, 770 k-points) and 1.8 min (28 atoms, 70 k-points, cell with vacuum) on 4 vCPUs.", "r²SCAN single point, 4 runs: from 47 s (14 atoms, 910 k-points) to 1.8 min (56 atoms, 35 k-points, cell with vacuum) on 16 vCPUs (AMD EPYC), summing to 5.3 min.", "Together these used 4.7 vCPU-hours.", "These runs were for 4 cuts of its faces together."]}}